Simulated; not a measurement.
{"formula": "V3Rh3Pd2", "space_group": "Pmmm", "property": "Bader charges", "method": {"name": "r²SCAN, with Bader's analysis of the density", "program": "our DFT code", "known_error": "In our tests on over 100 crystals, our DFT code's and VASP's mean charges of an element differed by 0.01 e in the median, and by about 0.3 e at most, in perchlorates, where our DFT code's match a calculation with all the electrons."}, "notes": ["Sites are numbered by element in the order of the structure's list, and are given only where an element's atoms differ by 0.05 e or more.", "A Bader charge is not an oxidation state: in a salt it's usually smaller, and in an alloy it also counts how the atoms share the space.", "Our own script averages the atoms' charges, and gives any maximum of the density on a bond between two like atoms of a non-metal or metalloid to those atoms.", "Electrons between the atoms, as in an electride, count as an atom's unless the density has a maximum there.", "The remaining notes are on the crystal's structure and ground state.", "r²SCAN can give a metal moments that are too large, or that the real one lacks, and can choose the wrong order.", "r²SCAN's large moments on V made several metals' volumes over 5% too large in our tests."], "caution": "The crystal's structure or ground state is in some doubt; see the notes after the results.", "structure": {"cell": {"a": 3.802, "b": 3.851, "c": 7.598}, "sites": [["V", "1a", 0, 0, 0], ["V", "2r", 0, 0.5, 0.2615], ["Rh", "1c", 0, 0, 0.5], ["Rh", "1f", 0.5, 0.5, 0], ["Rh", "1h", 0.5, 0.5, 0.5], ["Pd", "2s", 0.5, 0, 0.2485]], "relaxed_in": "r²SCAN", "starting_structure": "a calculated one from the Alexandria database"}, "values": {"mean_charges_e": {"V": 1.11, "Rh": -0.63, "Pd": -0.73}, "charges_of_unlike_sites_e": {"V1": 1.03, "V2": 1.15, "Rh1": -0.46, "Rh2": -0.94, "Rh3": -0.48}, "mean_basin_volumes_Å3": {"V": 10.1, "Rh": 16.1, "Pd": 16.2}}, "ground_state": {"method": "r²SCAN", "program": "our DFT code", "energy_above_hull_meV_per_atom": 75, "magnetic_order": "antiferromagnetic"}, "notes_on_the_results": {"notes": ["The remaining notes are on the crystal's structure and ground state.", "In its magnetic order, a distortion strains the crystal by up to 0.2%, which is averaged out in the structure that is given."]}, "run_times": {"this_property": ["Our DFT code, r²SCAN single point with Bader charges (16 atoms, 400 k-points, spin-polarised): 78 s on 16 vCPUs (Intel Xeon)."]}}